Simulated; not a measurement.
{"property": "hyperfine couplings of a paramagnetic defect, as ESR and ENDOR would see them", "host": "α-quartz SiO₂", "formula": "SiO2", "defect": "Ge on a site of Si next to an interstitial K", "symbol": "Ge_Si–K_i", "charge": 0, "spin_S": "1/2", "method": "Every coupling is calculated by DFT, and not measured, in the plane-wave PAW program VASP 6.6.1 (a patched build), with the tensors as in Szász, Hornos, Marsman and Gali (Phys. Rev. B 88, 075202). Each is under its method's name: the screened hybrid HSE06; DD-PBE0, an unscreened hybrid with a share of 1/ε∞ = 0.417 of exact exchange (with ε∞ from r²SCAN in our DFT code); the meta-GGA r²SCAN; or the GGA PBEsol. With less exact exchange a trapped carrier tends to spread further. The cell has 144 sites, on r²SCAN's lattice from our DFT code, with the Γ point alone, a cutoff of 400 eV and the PAW files Ge_d_GW, K_sv, O and Si_GW. The starting structure and the spin came from an earlier search over sites, shapes and spins, in r²SCAN and HSE06 in our DFT code. HSE06 relaxed it at that spin, aiming at forces under 0.05 eV/Å. Each method was then made self-consistent at that one structure and spin, from HSE06's orbitals. The contact term includes VASP's perturbative term for the core's polarisation at O, which VASP finds with a GGA's potential in every method. It leaves out the frozen core's polarisation at Ge, K and Si. The calculation is scalar-relativistic, with no spin–orbit coupling, and so has no g shift and no orbital term. It has no vibrations either. Nuclear spins, moments and abundances are from EasySpin's table, after Stone (IAEA INDC(NDS)-0658 and 0650).", "lab_check": "For nuclei other than transition-metal guests' own, the method passed its check against 73 measured couplings of 45 centres: HSE06's median error in a coupling's size was 7%, with 65 within 30%. DD-PBE0's was 7%, r²SCAN's 10% and PBEsol's 19%. HSE06's median error in 16 measured quadrupole couplings' sizes was 8%, and 58 of 71 centres had the point group of their source's model. Signs weren't checked, and many of the measured values were read from abstracts or from others' tables. Another 8 measured centres have no finished calculation.", "known_error": "In tests in HSE06 on a few centres, the largest coupling of the atom with the most spin changed by up to 7% in a cell twice as large (5 centres, in SiC, AlN, Si₃N₄ and HfO₂), by up to 3% with a higher cutoff and finer grids (9 centres), and by under 1% when relaxed further (10). In the first two of those tests, weaker couplings changed by up to 11% and 6%. All of those were at the Γ point. For five more centres in smaller cells of InGaZnO₄, In₂O₃ and ZnO, three of them at a mean-value point, the higher cutoff and finer grids changed none by over 4%. In narrower gaps the spin reaches further, and the errors are larger: for Se⁺ in Si, in PBEsol, 512 sites on a mesh changed the nearest Si's coupling by about 20%, and a weaker one by over a factor of two. Each PAW file was tested on a few small radicals or free ions, against all-electron X2C in PySCF in the same functional, with the coupling's operator by our own code. Each isotope below has VASP's error in a for the worst test with s-like spin, and for the worst with pure p or d spin, whose a comes from polarisation alone, where there was such a test. Those errors are percentages of the all-electron HSE06 value, and a positive one lies on the side away from zero. With p or d spin, much of r²SCAN's and PBEsol's difference from HSE06 in a is this error in the core's treatment, so b and the atoms' spins compare the functionals more fairly. The field gradients weren't tested in that way. Quadrupole couplings of B, Zn, Ga, Ge and In may be somewhat off. Searching 61 defects again, with three times the random moves, found a lower state at 7 of their 183 stable charges (4%).", "definitions": "Couplings are for H = S·A·I, with the state's whole spin S, and include the sign of the isotope's magnetic moment. The isotropic part a is the contact term. The axial part b is half of the dipolar principal value of largest size, so an axial tensor has a + 2b along its axis and a − b across it. At g = 2, 28.0 MHz splits a line by 1 mT. Vzz is the electric field gradient's principal value of largest size, and η is |Vxx − Vyy|/|Vzz|. In the methods other than HSE06, b and Vzz are from the principal values whose axes lie nearest to HSE06's. An atom's spin is the net spin, in electrons, of all the space that is nearer to it than to any other atom, so a vacancy's is shared among its neighbours. The parts by angular momentum are those within its PAW sphere, which misses much of a diffuse orbital and can take in some of a neighbour's. Places are in Å from the defect's middle. They and the axes are in the Cartesian frame of the primitive cell below. A small v is a vacancy.", "notes": ["In the search this charge was never the lowest, at any Fermi level in the gap, so it would be seen only out of equilibrium, as after light or irradiation.", "A list of an atom's neighbours stops at twelve, so more can lie within its range of lengths."], "structure_in_HSE06": {"in_words": "One Ge lies 0.51 Å from a 4-fold site of Si, with 4 O at 1.83 to 1.90 Å. One K lies between the sites, with 8 O at 2.43 to 2.88 Å, 3 Si at 2.97 to 3.11 Å and 1 Ge at 3.09 Å. Those two atoms are 3.09 Å apart.", "atoms_as_element_x_y_z_spin": ["Ge -0.69 -0.94 1.02 0.50", "K 0.69 0.94 -1.02 0.00", "O 0.97 -0.37 1.53 0.02", "O -1.33 -0.98 2.74 0.17", "O -1.31 0.70 0.39 0.04", "O 0.02 -1.50 -0.66 0.17", "O 2.89 0.07 -1.57 0.00"]}, "spin_on_all_atoms_by_element": {"HSE06": {"Ge": 0.5, "K": 0.0, "O": 0.48, "Si": 0.01}, "DD-PBE0": {"Ge": 0.52, "K": 0.0, "O": 0.47, "Si": 0.01}, "r²SCAN": {"Ge": 0.49, "K": 0.0, "O": 0.49, "Si": 0.01}, "PBEsol": {"Ge": 0.46, "K": 0.0, "O": 0.51, "Si": 0.02}}, "isotopes": {"⁷³Ge": {"I": "9/2", "γ/2π_MHz/T": -1.49, "Q_barn": -0.19, "natural_abundance_percent": 7.73, "tests_on_radicals": {"with s-like spin": {"all_electron_a_in_HSE06_MHz": -209, "VASP's_error_percent": {"HSE06": -3, "r²SCAN": -4, "PBEsol": 0}}, "with pure p spin": {"all_electron_a_in_HSE06_MHz": -60.2, "VASP's_error_percent": {"HSE06": -12, "r²SCAN": -18, "PBEsol": 1}}, "VASP's_error_in_b_in_HSE06_percent": -1}}, "³⁹K": {"I": "3/2", "γ/2π_MHz/T": 1.989, "Q_barn": 0.0585, "natural_abundance_percent": 93.2581, "tests_on_radicals": {"with s-like spin": {"all_electron_a_in_HSE06_MHz": 217, "VASP's_error_percent": {"HSE06": -9, "r²SCAN": -9, "PBEsol": -7}}}}, "¹⁷O": {"I": "5/2", "γ/2π_MHz/T": -5.774, "Q_barn": -0.0256, "natural_abundance_percent": 0.038, "tests_on_radicals": {"with s-like spin": {"all_electron_a_in_HSE06_MHz": -275, "VASP's_error_percent": {"HSE06": 3, "r²SCAN": 15, "PBEsol": 6}}, "with pure p spin": {"all_electron_a_in_HSE06_MHz": -58.8, "VASP's_error_percent": {"HSE06": 5, "r²SCAN": 69, "PBEsol": 19}}, "VASP's_error_in_b_in_HSE06_percent": 2}}, "²⁹Si": {"I": "1/2", "γ/2π_MHz/T": -8.465, "natural_abundance_percent": 4.6832, "tests_on_radicals": {"with s-like spin": {"all_electron_a_in_HSE06_MHz": -416, "VASP's_error_percent": {"HSE06": 1, "r²SCAN": -5, "PBEsol": 2}}, "with pure p spin": {"all_electron_a_in_HSE06_MHz": -145, "VASP's_error_percent": {"HSE06": 3, "r²SCAN": -15, "PBEsol": 8}}, "VASP's_error_in_b_in_HSE06_percent": -1}}}, "about_the_shells": "No symmetry was imposed on the runs. The approximate point group has those of the crystal's operations that keep the nearby atoms within 0.07 Å (0.2 Å in a flexible network, if its bonds match), and the main spins and their couplings within 15%, in HSE06 or on a mesh if one was run. Spins and tensors are averaged over it, since the supercell and its k-point often have less symmetry than the defect. Where they split like nuclei by more than that, the group found is too low. A shell is the nuclei of one element that lie about as far from the defect's middle and whose principal values match within about 5% of the largest, by symmetry or by chance. Its values are their mean, and its place, neighbours and axis are those of one of them. Only the defect's own atoms, those with the most spin and the most strongly coupled are given, and none that lies nearly as close to the defect's image in the next cell. The values are for one frozen structure, whose spin can be gathered on fewer atoms than ESR finds. A real centre that hops or tunnels between like distortions shows their average, and one on another of the host's sites may differ.", "approximate_point_group": "C1", "shells": [{"nucleus": "⁷³Ge", "count": 1, "role": "the defect's own and the one with the most spin in HSE06", "place_Å": "-0.69 -0.94 1.02", "neighbours": "4 O at 1.83 to 1.90 Å", "spin_on_each_atom": {"HSE06": 0.503, "DD-PBE0": 0.52, "r²SCAN": 0.493, "PBEsol": 0.462}, "spin_in_its_sphere_in_HSE06": {"s": 0.223, "p": 0.106, "d": 0.016}, "isotropic_a_MHz": {"HSE06": -814, "DD-PBE0": -833, "r²SCAN": -793, "PBEsol": -772}, "axial_b_MHz": {"HSE06": -13.3, "DD-PBE0": -14.7, "r²SCAN": -12.9, "PBEsol": -10.8}, "principal_values_in_HSE06_MHz": [-841, -802, -799], "axis_of_b_in_HSE06": "0.53 0.83 0.17", "quadrupole_coupling_eQVzz/h_MHz": {"HSE06": -41.2, "DD-PBE0": -43.8, "r²SCAN": -39.8, "PBEsol": -36.5}, "η_in_HSE06": 0.21}, {"nucleus": "³⁹K", "count": 1, "role": "the defect's own", "place_Å": "0.69 0.94 -1.02", "from_the_nearest_atom_with_the_most_spin_Å": 3.09, "neighbours": "8 O at 2.43 to 2.88 Å", "spin_on_each_atom": {"HSE06": 0.001, "DD-PBE0": 0.001, "r²SCAN": 0.001, "PBEsol": 0.002}, "isotropic_a_MHz": {"HSE06": 0.86, "DD-PBE0": 0.62, "r²SCAN": 1.04, "PBEsol": 1.48}, "axial_b_MHz": {"HSE06": 0.09, "DD-PBE0": 0.09, "r²SCAN": 0.09, "PBEsol": 0.1}, "principal_values_in_HSE06_MHz": [1.04, 0.78, 0.77], "axis_of_b_in_HSE06": "0.46 0.76 -0.46", "quadrupole_coupling_eQVzz/h_MHz": {"HSE06": -4.78, "DD-PBE0": -4.77, "r²SCAN": -4.93, "PBEsol": -4.66}, "η_in_HSE06": 0.7}, {"nucleus": "¹⁷O", "count": 1, "place_Å": "0.02 -1.50 -0.66", "from_the_nearest_atom_with_the_most_spin_Å": 1.9, "neighbours": "1 Si at 1.59 Å, 1 Ge at 1.90 Å and 1 K at 2.56 Å", "spin_on_each_atom": {"HSE06": 0.166, "DD-PBE0": 0.164, "r²SCAN": 0.168, "PBEsol": 0.168}, "spin_in_its_sphere_in_HSE06": {"s": 0.017, "p": 0.125}, "isotropic_a_MHz": {"HSE06": -150, "DD-PBE0": -158, "r²SCAN": -156, "PBEsol": -141}, "core's_part_of_a_in_HSE06_MHz": 19.4, "axial_b_MHz": {"HSE06": -25.9, "DD-PBE0": -25.9, "r²SCAN": -26.5, "PBEsol": -25.1}, "principal_values_in_HSE06_MHz": [-202, -125, -124], "axis_of_b_in_HSE06": "-0.53 -0.10 0.84", "quadrupole_coupling_eQVzz/h_MHz": {"HSE06": -4.37, "DD-PBE0": -4.43, "r²SCAN": -4.2, "PBEsol": -4.18}, "η_in_HSE06": 0.85}, {"nucleus": "¹⁷O", "count": 1, "place_Å": "-1.33 -0.98 2.74", "from_the_nearest_atom_with_the_most_spin_Å": 1.84, "neighbours": "1 Si at 1.59 Å and 1 Ge at 1.84 Å", "spin_on_each_atom": {"HSE06": 0.17, "DD-PBE0": 0.168, "r²SCAN": 0.172, "PBEsol": 0.172}, "spin_in_its_sphere_in_HSE06": {"s": 0.016, "p": 0.133}, "isotropic_a_MHz": {"HSE06": -135, "DD-PBE0": -142, "r²SCAN": -141, "PBEsol": -126}, "core's_part_of_a_in_HSE06_MHz": 21.2, "axial_b_MHz": {"HSE06": -27.7, "DD-PBE0": -27.7, "r²SCAN": -28.4, "PBEsol": -27.0}, "principal_values_in_HSE06_MHz": [-190, -107, -107], "axis_of_b_in_HSE06": "-0.07 0.32 0.94", "quadrupole_coupling_eQVzz/h_MHz": {"HSE06": -4.29, "DD-PBE0": -4.35, "r²SCAN": -4.12, "PBEsol": -4.13}, "η_in_HSE06": 0.83}, {"nucleus": "¹⁷O", "count": 1, "place_Å": "-1.31 0.70 0.39", "from_the_nearest_atom_with_the_most_spin_Å": 1.86, "neighbours": "1 Si at 1.60 Å, 1 Ge at 1.86 Å and 1 K at 2.46 Å", "spin_on_each_atom": {"HSE06": 0.045, "DD-PBE0": 0.043, "r²SCAN": 0.044, "PBEsol": 0.049}, "spin_in_its_sphere_in_HSE06": {"s": 0.006, "p": 0.03}, "isotropic_a_MHz": {"HSE06": -52.2, "DD-PBE0": -50.6, "r²SCAN": -52.7, "PBEsol": -56.3}, "core's_part_of_a_in_HSE06_MHz": 4.39, "axial_b_MHz": {"HSE06": -6.77, "DD-PBE0": -6.65, "r²SCAN": -6.83, "PBEsol": -6.93}, "principal_values_in_HSE06_MHz": [-65.7, -45.5, -45.4], "axis_of_b_in_HSE06": "0.10 0.99 -0.12", "quadrupole_coupling_eQVzz/h_MHz": {"HSE06": -6.28, "DD-PBE0": -6.38, "r²SCAN": -6.1, "PBEsol": -6.0}, "η_in_HSE06": 0.27}, {"nucleus": "¹⁷O", "count": 1, "place_Å": "0.97 -0.37 1.53", "from_the_nearest_atom_with_the_most_spin_Å": 1.83, "neighbours": "1 Si at 1.60 Å, 1 Ge at 1.83 Å and 1 K at 2.88 Å", "spin_on_each_atom": {"HSE06": 0.022, "DD-PBE0": 0.02, "r²SCAN": 0.022, "PBEsol": 0.027}, "spin_in_its_sphere_in_HSE06": {"s": 0.002, "p": 0.016}, "isotropic_a_MHz": {"HSE06": -19.4, "DD-PBE0": -17.4, "r²SCAN": -19.4, "PBEsol": -23.7}, "core's_part_of_a_in_HSE06_MHz": 2.53, "axial_b_MHz": {"HSE06": -3.98, "DD-PBE0": -3.74, "r²SCAN": -3.98, "PBEsol": -4.36}, "principal_values_in_HSE06_MHz": [-27.4, -15.5, -15.3], "axis_of_b_in_HSE06": "0.71 0.69 0.13", "quadrupole_coupling_eQVzz/h_MHz": {"HSE06": -5.73, "DD-PBE0": -5.81, "r²SCAN": -5.51, "PBEsol": -5.49}, "η_in_HSE06": 0.59}, {"nucleus": "¹⁷O", "count": 1, "place_Å": "1.96 -2.43 -2.05", "from_the_nearest_atom_with_the_most_spin_Å": 4.32, "neighbours": "2 Si at 1.60 to 1.63 Å", "spin_on_each_atom": {"HSE06": 0.01, "DD-PBE0": 0.009, "r²SCAN": 0.011, "PBEsol": 0.013}, "spin_in_its_sphere_in_HSE06": {"s": 0.001, "p": 0.007}, "isotropic_a_MHz": {"HSE06": -5.35, "DD-PBE0": -4.84, "r²SCAN": -6.47, "PBEsol": -6.82}, "core's_part_of_a_in_HSE06_MHz": 1.28, "axial_b_MHz": {"HSE06": -1.77, "DD-PBE0": -1.61, "r²SCAN": -2.0, "PBEsol": -2.11}, "principal_values_in_HSE06_MHz": [-8.89, -3.63, -3.52], "axis_of_b_in_HSE06": "0.77 -0.48 -0.41", "quadrupole_coupling_eQVzz/h_MHz": {"HSE06": -4.94, "DD-PBE0": -5.04, "r²SCAN": -4.72, "PBEsol": -4.67}, "η_in_HSE06": 0.29}, {"nucleus": "²⁹Si", "count": 1, "place_Å": "-2.22 1.41 -0.71", "from_the_nearest_atom_with_the_most_spin_Å": 3.3, "neighbours": "4 O at 1.60 to 1.65 Å", "spin_on_each_atom": {"HSE06": 0.004, "DD-PBE0": 0.003, "r²SCAN": 0.004, "PBEsol": 0.005}, "spin_in_its_sphere_in_HSE06": {"s": 0.001, "p": 0.001, "d": 0.001}, "isotropic_a_MHz": {"HSE06": -5.11, "DD-PBE0": -3.64, "r²SCAN": -4.98, "PBEsol": -8.09}, "axial_b_MHz": {"HSE06": -0.68, "DD-PBE0": -0.6, "r²SCAN": -0.66, "PBEsol": -0.79}, "principal_values_in_HSE06_MHz": [-6.47, -4.76, -4.12], "axis_of_b_in_HSE06": "0.75 0.13 0.65"}], "agreement_between_methods": {"about": "Each is against HSE06. The overlap is 1 − Σ|s − s′|/Σ(|s| + |s′|) over all atoms, and is 1 where their spins are the same. The counts and the mean are over the shells above that have a principal value of 5 MHz or more in HSE06, and the mean is of the changes' sizes, in the principal value whose axis lies nearest to that of HSE06's largest.", "DD-PBE0": {"overlap_of_the_atoms'_spins": 0.98, "shells_with_the_same_sign_of_a": "7 of 7", "same_strongest_shell": true, "mean_change_in_the_largest_principal_value_percent": 8}, "r²SCAN": {"overlap_of_the_atoms'_spins": 0.99, "shells_with_the_same_sign_of_a": "7 of 7", "same_strongest_shell": true, "mean_change_in_the_largest_principal_value_percent": 4}, "PBEsol": {"overlap_of_the_atoms'_spins": 0.96, "shells_with_the_same_sign_of_a": "7 of 7", "same_strongest_shell": true, "mean_change_in_the_largest_principal_value_percent": 16}}, "host_crystal": {"space_group": "P3_221", "primitive_cell_Å": ["4.9192 0.0000 0.0000", "-2.4596 4.2602 0.0000", "0.0000 0.0000 5.4160"], "supercell_matrix": [[-2, 1, 0], [-2, -3, 0], [2, 1, 2]], "nearest_image_Å": 13}, "run_times": ["a rough start in PBEsol or PBEsol+U, an HSE06 relaxation, and the couplings in HSE06 and then in the three other methods, in VASP (145 atoms): 4,382 s on 16 vCPUs (AMD EPYC)."]}